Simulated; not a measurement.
{"formula": "SrAg2SnSe3S", "space_group": "P1", "property": "Bader charges", "method": {"name": "r²SCAN+rVV10, with Bader's analysis of the density", "program": "our DFT code", "known_error": "In our tests on over 100 crystals, our DFT code's and VASP's mean charges of an element differed by 0.01 e in the median, and by about 0.3 e at most, in perchlorates, where our DFT code's match a calculation with all the electrons."}, "notes": ["A Bader charge is not an oxidation state: in a salt it's usually smaller, and in an alloy it also counts how the atoms share the space.", "Our own script averages the atoms' charges, and gives any maximum of the density on a bond between two like atoms of a non-metal or metalloid to those atoms.", "The values leave out spin–orbit coupling.", "The remaining notes are on the crystal's structure and ground state.", "r²SCAN+rVV10 puts Cu's and Ag's filled d levels too high, so such a compound's gap is typically 0.6 to 1.1 eV too narrow, and can close."], "structure": {"cell": {"a": 6.435, "b": 6.463, "c": 6.484, "alpha": 104.26, "beta": 111.33, "gamma": 113.18}, "sites": [["Ag", "1a", 0, 0, 0], ["Ag", "1a", 0.0037, 0.6145, 0.647], ["Sr", "1a", 0.5048, 0.8215, 0.3325], ["Sn", "1a", 0.4916, 0.3194, 0.8288], ["Se", "1a", 0.4995, 0.9376, 0.854], ["Se", "1a", 0.5004, 0.3449, 0.4483], ["Se", "1a", 0.9067, 0.7069, 0.2103], ["S", "1a", 0.1046, 0.2967, 0.8168]], "relaxed_in": "r²SCAN+rVV10", "starting_structure": "a calculated one from the Open Quantum Materials Database"}, "values": {"mean_charges_e": {"Ag": 0.31, "Sr": 1.58, "Sn": 1.35, "Se": -0.86, "S": -0.98}, "mean_basin_volumes_Å3": {"Ag": 21.7, "Sr": 20.4, "Sn": 18.7, "Se": 31.6, "S": 28.5}}, "ground_state": {"method": "r²SCAN+rVV10", "program": "our DFT code", "energy_above_hull_meV_per_atom": 19, "magnetic_order": "none"}, "run_times": {"this_property": ["Our DFT code, r²SCAN+rVV10 single point with Bader charges (8 atoms, 6×6×6 k-mesh): 19 s on 16 vCPUs (AMD EPYC)."]}}